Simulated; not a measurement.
{"formula": "DyRh5Si3", "space_group": "P6_3/m", "property": "Bader charges", "method": {"name": "r²SCAN, with Bader's analysis of the density", "program": "our DFT code", "known_error": "In our tests on ten compounds of lanthanides with 4f in the core, our DFT code's charge on the lanthanide was 0.03 to 0.08 e higher than VASP's, and no other element's differed by more."}, "notes": ["Sites are numbered by element in the order of the structure's list, and are given only where an element's atoms differ by 0.05 e or more.", "A Bader charge is not an oxidation state: in a salt it's usually smaller, and in an alloy it also counts how the atoms share the space.", "Our own script averages the atoms' charges, and gives any maximum of the density on a bond between two like atoms of a non-metal or metalloid to those atoms.", "Electrons between the atoms, as in an electride, count as an atom's unless the density has a maximum there.", "The remaining notes are on the crystal's structure and ground state.", "Dy is calculated as trivalent, with its 4f electrons held in the core, so their moment and levels are left out. Its PAW file is pslibrary's, regenerated with an added f projector that was set by agreement with VASP."], "structure": {"cell": {"a": 15.487, "c": 3.857}, "sites": [["Dy", "6h", 0.1003, 0.3942, 0.25], ["Rh", "6h", 0.0286, 0.1417, 0.25], ["Rh", "6h", 0.0445, 0.7736, 0.25], ["Rh", "6h", 0.2233, 0.6523, 0.25], ["Rh", "6h", 0.4143, 0.1531, 0.25], ["Rh", "6h", 0.5367, 0.4616, 0.25], ["Si", "6h", 0.0618, 0.6295, 0.25], ["Si", "6h", 0.25, 0.1307, 0.25], ["Si", "6h", 0.5588, 0.3187, 0.25]], "relaxed_in": "r²SCAN", "starting_structure": "a calculated one from the Materials Project"}, "values": {"mean_charges_e": {"Dy": 1.72, "Rh": -0.77, "Si": 0.72}, "charges_of_unlike_sites_e": {"Rh1": -0.52, "Rh2": -0.9, "Rh3": -0.73, "Rh4": -0.85, "Rh5": -0.87, "Si1": 0.77, "Si2": 0.85, "Si3": 0.52}, "mean_basin_volumes_Å3": {"Dy": 15.2, "Rh": 17.2, "Si": 10.8}}, "ground_state": {"method": "r²SCAN", "program": "our DFT code", "energy_above_hull_meV_per_atom": 16, "magnetic_order_without_4f_moments": "none"}, "run_times": {"this_property": ["Our DFT code, r²SCAN single point with Bader charges (54 atoms, 208 k-points): 4.0 min on 16 vCPUs (Intel Xeon)."]}}